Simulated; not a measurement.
{"material": "amorphous SiO₂/largely crystalline HfO₂ with an oxide layer of 75% Al and 25% Ge", "family": "dipole layers between amorphous silica and largely crystalline hafnia", "design": {"dopant": "Ge", "codopant": "Al", "share": 75}, "added_cations_1e14_per_cm2": {"Al": 5.44, "Ge": 1.81}, "method": "Learned potentials made this structure. NEP89 quenched the two films, and PET-MAD relaxed them, and then, with every mass set to 25 u, melted the middle of the stack at 5000 K, held it at 3200 K for 4.5 ps, cooled it to 1400 K in 9 ps and then to 100 K, and relaxed it. r²SCAN at 500 eV (PAW, Γ point, dipole correction) then relaxed it for up to 12 steps, towards 0.12 eV/Å. Atoms tagged 0 stayed where the potentials put them, and those tagged 2 moved as one body. The undoped stacks' and crystalline oxides' values were calculated beforehand in the DFT code, with the same PAW files. A threshold shift is the vacuum step of a blank, which is the same stack with a layer of HfO₂, less this stack's.", "check_against_measurements": "This method missed its check: for six elements, differences between mean shifts were 0.32 V off, where 0.25 was allowed and predicting no change gives 0.44. That supports a large change's direction, and not its size. The other quantities are unchecked. Measured with Al alone, in other stacks: +40 mV for each 10¹⁴/cm² (Suarez-Segovia et al., IEEE Electron Device Letters), and +0.12 V for 0.56 nm of its oxide (Zheng et al., IEEE Transactions on Electron Devices, 2022). No measured shift was compared for Ge.", "limits": "There is no silicon channel, gate metal or fixed charge, and the layer was put at the interface by hand. The potentials have no explicit long-range electrostatics. PET-MAD's energies favour large dipoles more than r²SCAN's do, so it probably exaggerates differences between layers. The slab's free faces can set its gap. The melt's height is fixed by an assumed volume for each oxide, which the added thickness mostly repeats.", "note": "This is one small glass. Its step scatters from glass to glass by 0.6 to 1.2 V, depending on the layer, so only the mean of many is a prediction. A state's shares are as the DFT code divides it among the atoms, and another division would give other shares.", "zero_of_the_shifts": "The blank only adds HfO₂ to HfO₂, which should shift nothing, yet its vacuum step lies 0.26 ± 0.05 V from that of the stack with no layer, for an unknown cause. So the zero of these shifts is unsure by about that much, and those from the blank were mostly more negative than the measured ones.", "threshold_shift_of_all_cells_V": {"mean": 0.224, "standard_error": 0.083, "cells": 125, "mean_from_the_stack_with_no_layer": 0.476}, "r2SCAN": {"vacuum_step_hafnia_less_silica_eV": -3.28, "slab_gap_eV": 3.168, "highest_filled_state_shares": {"O": 0.97, "Si": 0.03, "Hf": 0.0, "Al": 0.0, "Ge": 0.0}, "lowest_empty_state_shares": {"O": 0.39, "Si": 0.0, "Hf": 0.6, "Al": 0.0, "Ge": 0.0}, "threshold_shift_V": 1.687, "largest_force_left_eV_per_angstrom": 0.105, "dopants": {"Al": {"effective_coordination_number": 3.89, "oxygen_bond_angstrom": 1.776, "share_of_its_oxygens_on_Si": 0.38, "share_of_its_oxygens_on_Hf": 0.52}, "Ge": {"effective_coordination_number": 4.42, "oxygen_bond_angstrom": 1.807, "share_of_its_oxygens_on_Si": 0.0, "share_of_its_oxygens_on_Hf": 0.62}}, "Si_O_Si_bridges": 43, "oxygens_on_one_Si": 10, "O_O_bonds": 0}, "structure_from_the_learned_potentials": {"cell_angstrom": [10.5, 10.5, 29.0], "elements": "O O O Si O O Si O O Si Si Si O O Si Si O Si O Si O Si Si Si O O Si O Si O O O Si Si O O Si O O Si O O Si O O O O O O O O O O Si O Si Si O O Si O O O O O O O O Si O O O O O O O Hf Hf Hf Hf Hf Hf O Hf O Hf O O O O Hf O Hf O O O Hf O O Hf O O O O O O Hf Hf O O O O Hf Hf O O O O O O O O O O Hf O O O O O Hf Hf Hf Hf O Hf O Hf O O O O O Hf O O Al O Ge O O Al O O Al O O Al O Al O Al O O Ge", "tags": "100100001000001110111101111100100010100001000010111100110001100001110101211222212111111212221122221122111111212121212111212221212211222212121221111111111111111111111", "positions_angstrom": [[4.102, 9.968, 12.63], [1.394, 6.51, 7.675], [8.62, 4.161, 5.417], [0.846, 6.946, 11.229], [8.257, 10.079, 8.957], [5.277, 7.773, 5.889], [3.845, 8.242, 6.457], [9.301, 0.424, 6.856], [4.82, 8.356, 10.384], [4.896, 7.31, 9.168], [1.675, 0.043, 9.043], [8.517, 4.153, 8.545], [9.757, 8.275, 7.589], [2.667, 0.768, 8.006], [8.693, 10.095, 10.562], [6.722, 1.535, 11.104], [4.545, 1.552, 17.459], [6.628, 7.547, 6.743], [4.448, 5.85, 9.62], [5.187, 9.33, 11.628], [5.963, 0.094, 10.967], [7.598, 7.852, 12.575], [4.367, 3.67, 6.46], [4.491, 8.056, 16.476], [10.261, 10.08, 10.814], [0.069, 7.144, 9.823], [8.921, 5.189, 11.654], [1.054, 8.297, 12.067], [2.022, 5.938, 6.292], [6.277, 7.185, 8.31], [8.227, 8.78, 11.399], [3.202, 4.806, 6.326], [3.911, 0.792, 6.995], [8.727, 9.536, 7.507], [6.557, 2.42, 9.739], [3.847, 7.892, 8.061], [1.083, 9.879, 11.709], [3.892, 2.138, 6.037], [4.679, 3.568, 8.049], [0.535, 7.675, 8.395], [0.061, 2.708, 6.586], [7.998, 2.562, 14.72], [7.195, 4.681, 6.088], [7.486, 8.92, 6.675], [1.434, 8.998, 8.639], [0.747, 5.16, 5.575], [1.126, 0.107, 13.122], [3.81, 9.864, 6.214], [2.381, 6.492, 11.052], [8.25, 1.016, 11.221], [5.617, 6.914, 16.728], [3.324, 1.176, 14.824], [7.202, 4.192, 7.626], [10.064, 4.243, 6.237], [7.814, 6.307, 12.111], [3.313, 5.284, 10.605], [5.148, 2.332, 8.978], [7.341, 6.294, 6.026], [0.371, 0.977, 8.842], [3.234, 3.05, 11.172], [2.168, 10.451, 10.598], [2.702, 7.331, 5.703], [9.688, 4.899, 7.688], [8.979, 2.593, 8.662], [5.714, 4.137, 5.61], [4.093, 2.086, 10.202], [4.077, 4.378, 11.736], [8.548, 4.742, 10.1], [9.943, 1.676, 7.71], [3.029, 7.223, 16.477], [5.21, 1.019, 7.991], [6.061, 8.35, 12.613], [9.846, 0.722, 23.583], [9.352, 10.191, 15.8], [9.957, 9.55, 19.922], [1.096, 3.116, 21.567], [2.849, 4.533, 22.048], [1.096, 1.87, 23.155], [8.102, 7.115, 23.158], [9.755, 5.426, 18.193], [6.348, 4.534, 22.047], [8.046, 2.777, 19.363], [6.299, 4.174, 19.898], [8.127, 8.125, 19.438], [1.024, 9.255, 17.754], [9.977, 0.251, 18.044], [1.271, 6.652, 18.19], [8.108, 8.364, 21.575], [9.903, 1.656, 19.605], [1.098, 5.643, 21.767], [9.849, 9.779, 22.061], [1.1, 8.365, 21.574], [1.16, 2.748, 19.48], [2.82, 9.021, 19.969], [9.852, 8.411, 23.537], [2.848, 8.413, 23.531], [8.098, 1.868, 23.153], [2.846, 3.166, 23.523], [8.662, 9.174, 17.884], [6.311, 5.575, 18.139], [9.847, 3.164, 23.528], [4.597, 0.395, 21.764], [9.751, 6.927, 19.63], [6.262, 1.619, 19.267], [6.28, 9.544, 19.733], [0.83, 1.726, 17.389], [4.66, 8.166, 19.568], [8.729, 8.195, 15.99], [4.599, 5.647, 21.76], [10.478, 7.407, 15.898], [6.345, 3.164, 23.519], [2.775, 4.321, 19.775], [2.846, 9.781, 22.057], [4.595, 2.825, 19.381], [2.852, 5.97, 23.576], [4.5, 9.125, 17.796], [8.1, 0.391, 21.768], [9.801, 4.238, 19.855], [0.996, 4.18, 17.914], [6.608, 10.168, 16.83], [2.847, 0.725, 23.579], [7.988, 4.299, 18.013], [1.095, 0.393, 21.77], [4.595, 3.121, 21.564], [6.347, 9.782, 22.056], [5.27, 3.266, 15.12], [6.349, 5.971, 23.575], [6.482, 6.954, 19.579], [8.103, 3.116, 21.566], [8.1, 5.644, 21.764], [7.76, 0.829, 15.832], [2.898, 5.226, 17.934], [4.596, 1.871, 23.149], [4.601, 7.117, 23.154], [9.848, 5.969, 23.58], [9.849, 4.53, 22.052], [10.032, 4.246, 15.889], [1.099, 7.116, 23.159], [0.602, 2.463, 14.586], [6.35, 8.413, 23.528], [2.859, 1.786, 19.6], [4.599, 8.369, 21.572], [6.345, 0.724, 23.577], [0.988, 8.226, 19.544], [8.134, 8.031, 14.12], [4.069, 6.446, 18.915], [6.351, 2.491, 13.974], [6.115, 0.772, 14.46], [0.88, 3.125, 16.288], [4.503, 8.947, 15.189], [8.199, 6.73, 17.531], [1.877, 1.516, 13.691], [2.378, 4.02, 10.11], [2.469, 2.397, 12.374], [1.395, 7.814, 16.766], [4.708, 4.205, 17.82], [2.681, 3.561, 16.249], [4.584, 10.365, 14.243], [10.407, 5.842, 11.91], [9.483, 3.444, 14.312], [8.996, 4.011, 12.765], [5.686, 0.154, 18.195], [6.257, 2.485, 12.293], [8.428, 1.599, 17.592], [4.06, 2.393, 15.973]]}, "structure_after_r2SCAN": {"cell_angstrom": [10.5, 10.5, 29.0], "elements": "O O O Si O O Si O O Si Si Si O O Si Si O Si O Si O Si Si Si O O Si O Si O O O Si Si O O Si O O Si O O Si O O O O O O O O O O Si O Si Si O O Si O O O O O O O O Si O O O O O O O Hf Hf Hf Hf Hf Hf O Hf O Hf O O O O Hf O Hf O O O Hf O O Hf O O O O O O Hf Hf O O O O Hf Hf O O O O O O O O O O Hf O O O O O Hf Hf Hf Hf O Hf O Hf O O O O O Hf O O Al O Ge O O Al O O Al O O Al O Al O Al O O Ge", "tags": "100100001000001110111101111100100010100001000010111100110001100001110101211222212111111212221122221122111111212121212111212221212211222212121221111111111111111111111", "positions_angstrom": [[3.919, 9.9, 12.538], [1.394, 6.51, 7.675], [8.62, 4.161, 5.417], [0.777, 6.888, 11.238], [8.257, 10.079, 8.957], [5.277, 7.773, 5.889], [3.845, 8.242, 6.457], [9.301, 0.424, 6.856], [4.775, 8.397, 10.328], [4.896, 7.31, 9.168], [1.675, 0.043, 9.043], [8.517, 4.153, 8.545], [9.757, 8.275, 7.589], [2.667, 0.768, 8.006], [8.642, 10.059, 10.55], [6.692, 1.522, 11.102], [4.307, 1.19, 17.306], [6.628, 7.547, 6.743], [4.435, 5.87, 9.675], [5.078, 9.343, 11.582], [5.889, 0.109, 11.002], [7.436, 7.803, 12.476], [4.367, 3.67, 6.46], [4.235, 7.749, 16.274], [10.203, 9.982, 10.778], [0.062, 7.113, 9.813], [8.803, 5.172, 11.642], [1.002, 8.238, 12.076], [2.022, 5.938, 6.292], [6.277, 7.185, 8.31], [8.117, 8.751, 11.362], [3.202, 4.806, 6.326], [3.911, 0.792, 6.995], [8.727, 9.536, 7.507], [6.555, 2.405, 9.742], [3.847, 7.892, 8.061], [1.018, 9.806, 11.675], [3.892, 2.138, 6.037], [4.679, 3.568, 8.049], [0.535, 7.675, 8.395], [0.061, 2.708, 6.586], [7.835, 2.314, 14.665], [7.195, 4.681, 6.088], [7.486, 8.92, 6.675], [1.434, 8.998, 8.639], [0.747, 5.16, 5.575], [0.98, 0.037, 13.085], [3.81, 9.864, 6.214], [2.308, 6.41, 11.121], [8.208, 0.966, 11.254], [5.362, 6.598, 16.542], [3.131, 1.031, 14.732], [7.202, 4.192, 7.626], [10.064, 4.243, 6.237], [7.645, 6.266, 12.016], [3.281, 5.266, 10.609], [5.148, 2.332, 8.978], [7.341, 6.294, 6.026], [0.371, 0.977, 8.842], [3.181, 3.027, 11.124], [2.112, 10.43, 10.61], [2.702, 7.331, 5.703], [9.688, 4.899, 7.688], [8.979, 2.593, 8.662], [5.714, 4.137, 5.61], [4.08, 2.069, 10.192], [4.01, 4.332, 11.744], [8.51, 4.724, 10.094], [9.943, 1.676, 7.71], [2.791, 6.934, 16.266], [5.21, 1.019, 7.991], [5.922, 8.344, 12.571], [9.55, 0.194, 23.41], [9.166, 9.849, 15.746], [9.672, 9.061, 19.77], [0.801, 2.587, 21.394], [2.554, 4.004, 21.876], [0.801, 1.341, 22.982], [7.807, 6.586, 22.985], [9.416, 4.949, 17.966], [6.053, 4.005, 21.875], [7.764, 2.334, 19.186], [5.993, 3.702, 19.735], [7.862, 7.654, 19.269], [0.731, 8.837, 17.595], [9.71, -0.182, 17.865], [1.056, 6.247, 17.977], [7.812, 7.835, 21.403], [9.63, 1.174, 19.457], [0.803, 5.114, 21.595], [9.554, 9.25, 21.888], [0.804, 7.836, 21.402], [0.868, 2.269, 19.321], [2.54, 8.537, 19.799], [9.557, 7.882, 23.365], [2.552, 7.884, 23.358], [7.802, 1.339, 22.98], [2.55, 2.637, 23.35], [8.344, 8.782, 17.76], [5.98, 5.184, 17.929], [9.551, 2.635, 23.356], [4.302, -0.134, 21.591], [9.492, 6.456, 19.415], [5.987, 1.143, 19.125], [6.018, 9.07, 19.589], [0.545, 1.339, 17.217], [4.396, 7.737, 19.38], [8.487, 7.843, 15.879], [4.304, 5.118, 21.587], [10.209, 7.018, 15.74], [6.05, 2.636, 23.346], [2.522, 3.87, 19.638], [2.55, 9.252, 21.884], [4.324, 2.366, 19.207], [2.557, 5.442, 23.404], [4.263, 8.771, 17.644], [7.804, -0.138, 21.596], [9.463, 3.749, 19.671], [0.721, 3.757, 17.846], [6.392, 9.837, 16.625], [2.552, 0.196, 23.406], [7.648, 3.886, 17.848], [0.8, -0.136, 21.597], [4.3, 2.592, 21.392], [6.052, 9.253, 21.884], [5.082, 3.111, 15.075], [6.054, 5.442, 23.403], [6.211, 6.497, 19.407], [7.808, 2.587, 21.394], [7.805, 5.115, 21.592], [7.566, 0.497, 15.648], [2.601, 4.799, 17.819], [4.301, 1.342, 22.976], [4.305, 6.588, 22.982], [9.553, 5.44, 23.408], [9.554, 4.002, 21.88], [9.76, 3.964, 15.9], [0.804, 6.587, 22.986], [0.398, 2.332, 14.456], [6.055, 7.884, 23.356], [2.573, 1.333, 19.418], [4.303, 7.84, 21.4], [6.05, 0.195, 23.404], [0.697, 7.765, 19.355], [7.939, 7.928, 14.027], [3.872, 5.992, 18.712], [6.174, 2.335, 13.948], [5.874, 0.613, 14.367], [0.63, 2.793, 16.197], [4.271, 8.728, 15.049], [7.911, 6.317, 17.343], [1.744, 1.457, 13.57], [2.369, 4.01, 10.051], [2.36, 2.368, 12.296], [1.151, 7.432, 16.56], [4.422, 3.76, 17.634], [2.416, 3.282, 16.161], [4.347, 10.195, 14.171], [10.272, 5.845, 11.932], [9.265, 3.272, 14.244], [8.826, 4.011, 12.779], [5.437, -0.257, 17.994], [6.217, 2.475, 12.284], [8.158, 1.224, 17.441], [3.88, 2.203, 15.907]]}, "run_times": ["melt and quench of 2 cells with the learned potential PET-MAD, 64 runs (165 atoms): 2,256 to 6,742 s each on 4 vCPUs (AMD EPYC, Intel Xeon).", "r²SCAN relaxation, 128 runs (165 atoms): 96 to 715 s each on 16 vCPUs (AMD EPYC, Intel Xeon).", "HSE06 single point, 4 runs (165 atoms): 383 to 537 s each on 16 vCPUs (AMD EPYC)."]}